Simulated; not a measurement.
{"formula": "Sr3RhCmO6", "space_group": "R-3c", "property": "band gap", "method": {"name": "HSE06, without phonons or spin–orbit coupling, but for the values that name the coupling", "program": "dft", "known_error": "We have no test on such magnets, and in our tests on four magnetic dioxides of actinides HSE06 missed the measured gap by 0.3 eV on average."}, "notes": ["HSE06's band edges were sought on its k-mesh, at points where the ground state's bands lie at or near their edges, and where its own levels pointed to a narrower gap. So a place that symmetry doesn't fix is usually taken from those bands, and is only rough.", "That is with the moments along c, and is only an estimate, since a magnet's band edges may be other states in the two methods.", "Coordinates of k are in the reciprocal axes of the conventional cell.", "The remaining notes are on the crystal's structure and ground state.", "Nearly all the compounds of Cm from which the hull is built are copies of like elements' compounds, so a missing competing phase is likelier than usual.", "r²SCAN can choose the wrong magnetic order, or give one to a crystal that really has none."], "values": {"band_gap_eV": 3.72, "gap_type": "indirect", "valence_top_at": "Γ", "conduction_bottom_at": "near k = (0.54, 0, 0.36)", "least_direct_gap_eV": 3.82, "least_direct_gap_at": "Γ", "band_gap_with_spin_orbit_eV": 3.64}, "structure": {"cell": {"a": 9.807, "c": 11.525}, "sites": [["Sr", "18e", 0.37, 0, 0.25], ["Rh", "6b", 0, 0, 0], ["Cm", "6a", 0, 0, 0.25], ["O", "36f", 0.0233, 0.1818, 0.3915]], "relaxed_in": "r²SCAN", "starting_structure": "a guess, made by putting other elements into another crystal's structure, with its cell estimated from like compounds, by learned potentials and a fit to DFT's volumes"}, "ground_state": {"method": "r²SCAN", "program": "dft", "energy_above_hull_meV_per_atom": 0, "band_gap_eV": 2.26, "band_gap_with_spin_orbit_eV": 2.18, "magnetic_order": "antiferromagnetic"}, "notes_on_the_results": {"notes": ["The gap with spin–orbit coupling is HSE06's, less the 0.08 eV that the coupling takes from the gap in r²SCAN on this structure."]}, "run_times": {"this_property": ["HSE06 single point with band energies (22 atoms, 3×3×3 k-mesh, bands at 4 k-points, spin-polarised): 5.6 min on 16 vCPUs (Intel Xeon)."]}}